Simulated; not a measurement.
{"series": "Core levels of the products of the adsorption of chlorinating gases on bare NiAl(110)", "what_changes": "the gas", "about": "These values are gathered from the members' own records, and the series may have further members that aren't given here. A pair of members is compared in the methods that have both. The methods disagree on it if two put it in opposite orders, each by more than any stated margin, and it's otherwise too close to tell if one is within that margin. Signs are counted likewise. A percentage is null where the mean size is within the margin. Agreement between methods doesn't show that they're right.", "quantities": [{"quantity": "Cl 2p3/2 binding energy from the Fermi level, in eV", "methods_and_checks": ["Plane-wave PAW DFT in VASP 6.6.1, as the difference of total energies with and without a core hole, corrected on a surface for the hole's periodic images. Each functional takes the same structure, which r²SCAN+rVV10 in our DFT code relaxed, mostly from a learned potential's proposal. Each element's binding energies are tied to one measured line, so the functionals' agreement on their size shows little, and it's their changes between members that test them. The runs have a frozen core, and on our test molecules r²SCAN's 2p shifts of Al, Si, P and S were on average 6 to 7% larger than all-electron PySCF's, by up to 0.6 eV, and some metals' were off by as large a share or more. A small shift whose initial- and final-state parts nearly cancel can be off by a larger one. A member with unlike atoms of an element gives the sort that its note names. Unless the quantity names an element, that atom can be of another element from one member to the next, as the one that binds comes first. Outside metals each face has its own zero, its vacuum level, so a change of binding energy between faces includes that of their potentials, and spectra wouldn't show it as it stands. Members can differ in their site and coverage, and their own records have the known errors."], "members": [{"member": "Cl2", "note": "2p3/2 of Cl, bonded to Ni and 2 Al of the surface; its sort is unchecked against measurements", "r²SCAN": 198.76, "RPBE": 198.78, "PBEsol": 198.82}, {"member": "SOCl2", "note": "2p3/2 of Cl, bonded to Al and 2 Ni of the surface; its sort is unchecked against measurements", "r²SCAN": 198.85, "RPBE": 198.89, "PBEsol": 198.93}], "agreement": {"margin": 0.1, "all methods": {"on_each_member's_sign": {"agree": 2, "disagree": 0}, "on_each_pair's_order": {"agree": 0, "disagree": 0, "too_close_to_tell": 1}}, "RPBE against r²SCAN": {"on_each_member's_sign": {"agree": 2, "disagree": 0}, "on_each_pair's_order": {"agree": 0, "disagree": 0, "too_close_to_tell": 1}, "mean_difference": 0.03, "mean_absolute_difference_as_percent_of_the_mean_size": 0.0, "mean_absolute_difference_in_changes_between_members_as_percent_of_their_mean_size": null}, "PBEsol against r²SCAN": {"on_each_member's_sign": {"agree": 2, "disagree": 0}, "on_each_pair's_order": {"agree": 0, "disagree": 0, "too_close_to_tell": 1}, "mean_difference": 0.07, "mean_absolute_difference_as_percent_of_the_mean_size": 0.0, "mean_absolute_difference_in_changes_between_members_as_percent_of_their_mean_size": null}}}, {"quantity": "shift of the named atom's line from the free molecule's, in eV", "methods_and_checks": ["Plane-wave PAW DFT in VASP 6.6.1, as the difference of total energies with and without a core hole, corrected on a surface for the hole's periodic images. Each functional takes the same structure, which r²SCAN+rVV10 in our DFT code relaxed, mostly from a learned potential's proposal. Each element's binding energies are tied to one measured line, so the functionals' agreement on their size shows little, and it's their changes between members that test them. The runs have a frozen core, and on our test molecules r²SCAN's 2p shifts of Al, Si, P and S were on average 6 to 7% larger than all-electron PySCF's, by up to 0.6 eV, and some metals' were off by as large a share or more. A small shift whose initial- and final-state parts nearly cancel can be off by a larger one. A member with unlike atoms of an element gives the sort that its note names. Unless the quantity names an element, that atom can be of another element from one member to the next, as the one that binds comes first. Outside metals each face has its own zero, its vacuum level, so a change of binding energy between faces includes that of their potentials, and spectra wouldn't show it as it stands. Members can differ in their site and coverage, and their own records have the known errors."], "members": [{"member": "Cl2", "note": "2p3/2 of Cl, bonded to Ni and 2 Al of the surface; counted from free Cl2's Cl bonded to Cl; its sort is unchecked against measurements", "r²SCAN": -4.34, "RPBE": -4.44, "PBEsol": -4.28}, {"member": "SOCl2", "note": "2p3/2 of Cl, bonded to Al and 2 Ni of the surface; counted from free SOCl2's Cl bonded to S; its sort is unchecked against measurements", "r²SCAN": -2.75, "RPBE": -2.82, "PBEsol": -2.68}], "agreement": {"margin": 0.1, "all methods": {"on_each_member's_sign": {"agree": 2, "disagree": 0}, "on_each_pair's_order": {"agree": 1, "disagree": 0}}, "RPBE against r²SCAN": {"on_each_member's_sign": {"agree": 2, "disagree": 0}, "on_each_pair's_order": {"agree": 1, "disagree": 0}, "mean_difference": -0.085, "mean_absolute_difference_as_percent_of_the_mean_size": 2.4, "mean_absolute_difference_in_changes_between_members_as_percent_of_their_mean_size": 1.9}, "PBEsol against r²SCAN": {"on_each_member's_sign": {"agree": 2, "disagree": 0}, "on_each_pair's_order": {"agree": 1, "disagree": 0}, "mean_difference": 0.065, "mean_absolute_difference_as_percent_of_the_mean_size": 1.8, "mean_absolute_difference_in_changes_between_members_as_percent_of_their_mean_size": 0.6}}}, {"quantity": "shift from the substrate's own line, of a surface atom that the species has changed, in eV", "methods_and_checks": ["Plane-wave PAW DFT in VASP 6.6.1, as the difference of total energies with and without a core hole, corrected on a surface for the hole's periodic images. Each functional takes the same structure, which r²SCAN+rVV10 in our DFT code relaxed, mostly from a learned potential's proposal. Each element's binding energies are tied to one measured line, so the functionals' agreement on their size shows little, and it's their changes between members that test them. The runs have a frozen core, and on our test molecules r²SCAN's 2p shifts of Al, Si, P and S were on average 6 to 7% larger than all-electron PySCF's, by up to 0.6 eV, and some metals' were off by as large a share or more. A small shift whose initial- and final-state parts nearly cancel can be off by a larger one. A member with unlike atoms of an element gives the sort that its note names. Unless the quantity names an element, that atom can be of another element from one member to the next, as the one that binds comes first. Outside metals each face has its own zero, its vacuum level, so a change of binding energy between faces includes that of their potentials, and spectra wouldn't show it as it stands. Members can differ in their site and coverage, and their own records have the known errors."], "members": [{"member": "Cl2", "note": "2p3/2 of surface Ni bonded to 6 Al and 4 Ni, and to Cl of the species; its sort is unchecked against measurements", "r²SCAN": -0.4, "RPBE": -0.39, "PBEsol": -0.39}, {"member": "SOCl2", "note": "2p3/2 of surface Ni bonded to 6 Al and 3 Ni, and to S of the species; its sort is unchecked against measurements", "r²SCAN": 0.07, "RPBE": 0.06, "PBEsol": 0.05}], "agreement": {"margin": 0.1, "all methods": {"on_each_member's_sign": {"agree": 1, "disagree": 0, "too_close_to_tell": 1}, "on_each_pair's_order": {"agree": 1, "disagree": 0}}, "RPBE against r²SCAN": {"on_each_member's_sign": {"agree": 1, "disagree": 0, "too_close_to_tell": 1}, "on_each_pair's_order": {"agree": 1, "disagree": 0}, "mean_difference": 0.0, "mean_absolute_difference_as_percent_of_the_mean_size": 4.3, "mean_absolute_difference_in_changes_between_members_as_percent_of_their_mean_size": 4.3}, "PBEsol against r²SCAN": {"on_each_member's_sign": {"agree": 1, "disagree": 0, "too_close_to_tell": 1}, "on_each_pair's_order": {"agree": 1, "disagree": 0}, "mean_difference": -0.005, "mean_absolute_difference_as_percent_of_the_mean_size": 6.4, "mean_absolute_difference_in_changes_between_members_as_percent_of_their_mean_size": 6.4}}}]}